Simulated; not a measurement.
{"formula": "ZnHfN2", "space_group": "R-3m", "property": "band gap under pressure", "method": {"name": "r²SCAN, from cells of slightly less and more volume with the shape and atoms relaxed, at 0 K", "program": "dft", "known_error": "In our tests of r²SCAN on nine mostly stiff crystals without moments, the gap's dE/d ln V was on average 1.0 eV from the measured one and its dE/dP 7 meV per GPa, though a soft crystal's error per GPa can be many times that."}, "notes": ["The slopes leave out spin–orbit coupling, which can change them.", "The remaining notes are on the crystal's structure and ground state.", "The gap in r²SCAN is typically 20 to 30% too narrow, by our tests."], "caution": "Some of these results are doubtful; see the notes after them.", "structure": {"cell": {"a": 3.326, "c": 17.271}, "sites": [["Zn", "3a", 0, 0, 0], ["Hf", "3b", 0, 0, 0.5], ["N", "6c", 0, 0, 0.1044]], "relaxed_in": "r²SCAN", "starting_structure": "a calculated one from the Alexandria database"}, "values": {"gap_slope_with_pressure_meV_per_GPa": -11.4, "gap_slope_with_log_volume_eV": 1.93, "least_direct_gap_slope_with_log_volume_eV": 2.47, "hydrostatic_bulk_modulus_GPa": 170}, "ground_state": {"method": "r²SCAN", "program": "dft", "energy_above_hull_meV_per_atom": 99, "band_gap_eV": 1.58, "band_gap_with_spin_orbit_eV": 1.52, "magnetic_order": "none"}, "notes_on_the_results": {"notes": ["With 2% less and more volume (steps of 0.02 in ln V), and the shape and atoms relaxed, the pressure changes by +3.54 and −3.27 GPa, which is a bulk modulus of 170 GPa. Each 1% of volume changes a by 0.41% and c by 0.19%.", "The r²SCAN gap changes by −40 meV when squeezed and by +37 meV when stretched, so dE/d ln V is 1.93 eV and dE/dP is −11.4 meV per GPa.", "The least direct gap changes by −51 meV when squeezed and by +47 meV when stretched, so its dE/d ln V is 2.47 eV and its dE/dP is −14.5 meV per GPa.", "In this method a strain lowers the structure's energy, so it is mechanically unstable, and these results are for it with its symmetry kept.", "The remaining notes are on the crystal's structure and ground state.", "The crystal lies 99 meV per atom above another structure of this formula, one from the Materials Project in space group P3m1."]}, "run_times": {"this_property": ["r²SCAN relaxation in a fixed cell, 5 runs (4 atoms, 864 k-points): from 8 s (1 step) to 23 s (3 steps) on 4 vCPUs (Intel Xeon), summing to 81 s.", "r²SCAN single point with band energies, 3 runs (4 atoms, 196 k-points, bands at 59 k-points): 4 to 10 s each on 4 vCPUs (Intel Xeon), summing to 23 s.", "Together these used 6.9 vCPU-minutes."]}}